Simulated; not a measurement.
{"formula": "Bi3O4Cl", "space_group": "C2/c", "property": "the band gap in LAK, TASK, mTASK or HLE17, semilocal stand-ins for a hybrid", "method": {"name": "a meta-GGA made for gaps, starting from the crystal as relaxed in r²SCAN", "program": "VASP 6.6.1", "settings": {"functional": "mTASK"}, "run_in": "mTASK", "in_general": "Each meta-GGA is self-consistent on the ground state's structure and magnetic order, without spin–orbit coupling. Against measured gaps, our mean signed errors for s–p semiconductors and for insulators over 4.5 eV were: TASK +0.1 and −0.5 eV, mTASK +0.4 and +0.5, LAK −0.2 and −2.4, HLE17 −0.3 and −1.7, and r²SCAN −0.6 and −2.5. All were low for oxides with empty d shells, and TASK averaged −0.7 in oxides and fluorides. VASP gives the levels, and our own scripts find the band edges. Any check in GPAW calls Libxc through a wrapper of our own for LAK and HLE17, and makes some of its PAW files afresh.", "caveats": ["With Tl, Pb or Bi, mTASK's gaps lay 1.0 eV over the measured ones on average in our six tests, partly for want of spin–orbit coupling."]}, "notes": ["With Tl, Pb or Bi, mTASK's gaps lay 1.0 eV over the measured ones on average in our six tests, partly for want of spin–orbit coupling."], "structure": {"cell": {"a": 19.452, "b": 5.692, "c": 5.73, "beta": 105.69}, "sites": [["Bi", "4e", 0, 0.704, 0.25], ["Bi", "8f", 0.1455, 0.2051, 0.4365], ["O", "8f", 0.0648, 0.4312, 0.4829], ["O", "8f", 0.0927, 0.039, 0.1082], ["Cl", "4c", 0.25, 0.25, 0]], "relaxed_in": "r²SCAN", "starting_structure": "a measured one from the Crystallography Open Database"}, "values": {"band_gap_in_mTASK_in_eV": 4.09, "excess_of_the_least_direct_gap_over_the_band_gap_in_mTASK_in_eV": 0.07}, "notes_on_the_results": {"notes": ["Band gap in mTASK, by VASP, on the structure that r²SCAN gave: 4.09 eV, indirect, from the zone-boundary point k = (0.5, 0.5, 0) to the zone-boundary point k = (1, 0, 0). The least direct gap is 4.16 eV, at the zone-boundary point k = (1, 0, 0). Here k is in the reciprocal axes of the conventional cell.", "Band gap in r²SCAN itself, by our DFT code in the ground state: 3.00 eV, indirect, from the zone-boundary point k = (0.5, 0.5, 0) to the zone-boundary point k = (1, 0, 0)."]}, "run_times": {"this_calculation": ["VASP, mTASK ground state and band-edge search (16 atoms, 36 k-points): 9.2 min on 16 vCPUs (Intel Xeon)."]}}